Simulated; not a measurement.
{"formula": "K3V2Br2F5", "space_group": "I4/mmm", "property": "magnetic ground state among collinear orders", "method": {"name": "r²SCAN+U (U = 1 eV on V)", "program": "dft", "known_error": "On oxides and halides with a U in our tests, it told rightly whether a magnet has a net moment or is an antiferromagnet in 158 of 184, missed measured ordered moments by 0.3 μB on average, and gave an order to 10 of 11 that really have none. Its competing phases and elements may have used any of our builds. Put on one zero, their energies agreed within 0.13 meV per atom in nine of ten, but about one magnetic run in fifty ended in another state."}, "notes": ["The moments are spins alone, and a site's is that within a sphere whose radius is about 0.4 of its atom's shortest bond.", "In our tests on five chlorides and bromides, the gap in r²SCAN with a U was up to 1.5 eV too narrow. We have tested no fluoride, whose gap may be several eV too narrow."], "caution": "Some of these results are doubtful; see the notes after them.", "values": {"magnetic_order": "antiferromagnetic", "kind_of_order_is_decided_in_this_method": true, "net_moment_μB_per_formula_unit": 0.0, "site_moments_μB": {"V": [2.23, -2.23]}, "list_of_orders": [{"order": "the ground state's order (spins opposed in all of the V–V pairs at 4.10 Å, all at 4.26 Å and half at 8.64 Å)", "energy_meV_per_magnetic_atom": -20}, {"order": "spins opposed in none of the V–V pairs at 4.10 Å, all at 4.26 Å and half at 8.64 Å", "energy_meV_per_magnetic_atom": -14.9}, {"order": "spins opposed in all of the V–V pairs at 4.10 Å, half at 4.26 Å and half at 8.64 Å", "energy_meV_per_magnetic_atom": -13.1}, {"order": "spins opposed in none of the V–V pairs at 4.10 Å, half at 4.26 Å and half at 8.64 Å", "energy_meV_per_magnetic_atom": -7.5}, {"order": "parallel spins", "energy_meV_per_magnetic_atom": 0}]}, "structure": {"cell": {"a": 4.258, "c": 24.39}, "sites": [["K", "2a", 0, 0, 0], ["K", "4e", 0, 0, 0.1609], ["V", "4e", 0, 0, 0.4159], ["Br", "4e", 0, 0, 0.3071], ["F", "2b", 0, 0, 0.5], ["F", "8g", 0, 0.5, 0.0805]], "relaxed_in": "r²SCAN+U (U = 1 eV on V)", "starting_structure": "a calculated one from the Alexandria database"}, "ground_state": {"method": "r²SCAN+U", "program": "dft", "energy_above_hull_meV_per_atom": 39}, "notes_on_the_results": {"notes": ["By their coarse meshes of k-points, the list's energies can be several meV off.", "Spins are opposed in all of the V–V pairs at 4.10 Å and in all at 4.26 Å. The pairs that F bridges at over 140° are V–F–V at 4.10 Å (180°) and 4.26 Å (175°), all opposed.", "This is the lowest state found from nine collinear starts. The list's distances and energies, per V, are from rougher runs with fewer k-points, on the structure relaxed from parallel spins. With the full k-points, and relaxed only where that promised a gain, this state lies 20 meV per V below parallel spins. Relaxing this order promised next to no gain, so its structure is the one to which the parallel start relaxed. The list leaves out further states, from −5.6 up."]}}